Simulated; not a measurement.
{"material": "I4₁md NbP(001) on Im-3m Fe(110)", "family": "joints between two conductors", "design": {"substrate": "Fe", "film": "NbP", "fit": 1}, "method": "One abrupt interface between two stoichiometric slabs in vacuum, at 0 K, with the film strained to the substrate. Indices are on the axes of each space group's standard setting. Each crystal was relaxed beforehand in r²SCAN+rVV10 in VASP. The learned potential PET-MAD ranked its faces and endings, and with D3 chose the arrangement, and but for magnetic metals and some other magnets set the film's thinning and inner displacements and each slab's far face, which DFT holds as they are. On earlier builds of our DFT code (PAW, 480 eV, dipole correction), r²SCAN+rVV10 first relaxed up to 6 Å on each side of the interface, and the same atoms of each slab alone, for up to three pairs of endings. The reported pair is the one that then had the highest work of separation less the cost of its two cuts, which is the potential's less what the bare slabs gain in DFT. The (001) of NbP is cut with its metal outermost. Wherever its bare slab's outer plane isn't yet wholly of P, the method starts that slab again with its outer bilayer slid and turned over, so that each Nb lies over an atom of P in the next bilayer, and each P over one of Nb. The film is then joined to the substrate again. PET-MAD, with D3, tries 48 placings of the two relaxed slabs as rigid bodies, and r²SCAN+rVV10 relaxes the best. That cell ends 1.34 J/m² below the first, so it's reported, and its positions from the learned potential are that placing's. In the reported joined cell, NbP's outer plane is wholly of P. The other bare slab is the search's own, and may not be its lowest.", "check_against_measurements": {"summary": "The works were compared with published values for 30 pairs. The 6 pairs of solid elements, whose values rest on estimated surface energies, were 0.27 J/m² off (root mean square), but the 24 of a metal on a carbide, nitride or boride, mostly measured as liquid drops and then raised by 28% (the median by which the solid metals' calculated surface energies exceed their liquids' measured surface tensions), were 1.3 J/m² too high on average, and their differences hardly beat predicting none (1.15 against 1.26 J/m²). The work functions of 41 faces, nearly all of elements, were 0.31 eV off, and 0.11 eV too low on average. Works between other compounds, and the distance, are unchecked. About a fifth of the library was added after this comparison: most of its magnets, ordered alloys and semimetals, every crystal of over 24 atoms, and those with Pr, Nd or a noble gas.", "properties": {"work of separation": {"bar": "missed, with an error in a change of 1.18 J/m², against a bar of 0.45 and 1.44 for predicting no change", "least_change_taken_as_resolved": "1.45 J/m²"}, "contact potential": {"bar": "missed, with an error in a change of 0.41 eV, against a bar of 0.30 and 0.82 for predicting no change", "least_change_taken_as_resolved": "0.45 eV"}}}, "warnings": ["Nothing tests how far the two crystals would react in time, or whether this interface could be grown. Other faces, endings or oxygen contents can give very different values."], "caution": "Some of these results are doubtful; see the notes after them.", "substrate": {"formula": "Fe", "space_group": "Im-3m", "lattice_lengths_A": [2.855, 2.855, 2.855], "face": "(110)", "cells_in_the_ending": 1, "outer_planes_before_relaxing": "Fe, Fe at 2.0 Å", "bare_work_function_eV": 5.01}, "film": {"formula": "NbP", "space_group": "I4_1md", "lattice_lengths_A": [3.334, 3.334, 11.399], "face": "(001)", "cells_in_the_ending": 1, "outer_planes_before_relaxing": "Nb, P at 0.9 Å, Nb at 2.8 Å", "on_the_relaxed_bare_face": "each element's outermost atom lies at a depth of 0.0 Å for P and 0.8 Å for Nb", "note": "The lattice lengths are the unstrained crystal's, and the bare levels the strained film's.", "bare_work_function_eV": 4.61}, "fit": "3 cells of NbP(001) on 6 of Fe(110), with [1-10] along [1-1-1], in 34.6 Å² and 66 atoms; the film is strained by +4.9% and −1.1% in the plane and −1.5% along its normal", "values": {"work_of_separation_J_per_m2": 4.19, "shortest_distance_across_A": 2.23, "contact_potential_eV": -0.4}, "standard_errors": {}, "definitions": {"work_of_separation_J_per_m2": "The energy to part the interface into two relaxed slabs, with the film still strained.", "shortest_distance_across_A": "The shortest distance between an atom of the substrate and one of the film.", "contact_potential_eV": "The film's work function less the substrate's, on the bare faces that join."}, "search": ["the learned potential PET-MAD, with D3's dispersion, relaxed 32 placings, and has a work of separation of 5.15 J/m² for the first joined cell, against its own bare slabs", "NbP ends, before relaxing and in one cell of its face, in Nb, P at 0.9 Å, Nb at 2.8 Å", "the potential has no spin, and was given Cr in place of Fe", "in the search, ferromagnetic Fe kept its bulk's structure throughout"], "other_endings": [], "bonding": "shortest distance across 2.23 Å (P–Fe, the film's atom first); contacts within 1.17 times their covalent radii and 0.7 Å of both atoms' shortest: P–Fe 28.9 per nm² at 2.23–2.75 Å, Nb–Fe 17.4 per nm² at 2.89–2.99 Å", "structure": {"cell_A": [[4.945, 0.0, 0.0], [-2.472, 6.993, 0.0], [0.0, 0.0, 38.4]], "symbols": "Fe Fe Fe Fe Fe Fe Fe Fe Fe Fe Fe Fe Fe Fe Fe Fe Fe Fe Fe Fe Fe Fe Fe Fe Fe Fe Fe Fe Fe Fe Fe Fe Fe Fe Fe Fe P Nb P Nb P Nb P Nb P Nb P Nb P Nb P Nb P Nb P Nb P Nb P Nb P Nb P Nb P Nb", "substrate_atoms": 36, "positions_from_the_learned_potential_A": [[0.82, 1.17, 7.28], [0.0, 0.0, 9.3], [0.82, 1.17, 11.32], [0.0, 0.0, 13.34], [0.82, 1.17, 15.36], [4.94, 0.0, 17.36], [0.0, 3.5, 7.28], [4.12, 2.33, 9.3], [0.0, 3.5, 11.32], [4.12, 2.33, 13.34], [0.0, 3.5, 15.36], [4.12, 2.33, 17.36], [-0.82, 5.83, 7.28], [-1.65, 4.66, 9.3], [-0.82, 5.83, 11.32], [-1.65, 4.66, 13.34], [-0.82, 5.83, 15.36], [3.3, 4.66, 17.36], [3.3, 1.17, 7.28], [2.47, 0.0, 9.3], [3.3, 1.17, 11.32], [2.47, 0.0, 13.34], [3.3, 1.17, 15.36], [2.47, 0.0, 17.36], [2.47, 3.5, 7.28], [1.65, 2.33, 9.3], [2.47, 3.5, 11.32], [1.65, 2.33, 13.34], [2.47, 3.5, 15.36], [1.65, 2.33, 17.36], [1.65, 5.83, 7.28], [0.82, 4.66, 9.3], [1.65, 5.83, 11.32], [0.82, 4.66, 13.34], [1.65, 5.83, 15.36], [0.82, 4.66, 17.36], [4.93, 0.0, 31.12], [2.46, 0.0, 30.26], [-1.25, 5.83, 28.34], [1.22, 5.83, 27.39], [2.46, 0.0, 25.52], [4.94, 0.0, 24.6], [1.23, 1.17, 22.73], [3.7, 1.17, 21.87], [3.7, 1.17, 19.19], [3.69, 3.5, 20.02], [-0.02, 4.66, 31.12], [2.46, 4.66, 30.26], [1.22, 3.5, 28.34], [3.7, 3.5, 27.39], [2.46, 4.67, 25.52], [-0.01, 4.67, 24.6], [1.23, 5.83, 22.73], [-1.24, 5.83, 21.87], [-1.25, 5.83, 19.19], [1.22, 1.17, 20.02], [2.46, 2.33, 31.12], [-0.02, 2.33, 30.26], [3.69, 1.17, 28.34], [1.22, 1.17, 27.39], [-0.01, 2.34, 25.52], [2.46, 2.34, 24.6], [3.7, 3.5, 22.73], [1.23, 3.5, 21.87], [1.22, 3.5, 19.19], [1.22, 5.83, 20.02]], "relaxed_positions_A": [[0.82, 1.17, 7.28], [0.0, 0.0, 9.3], [0.82, 1.17, 11.32], [-0.0, 0.0, 13.34], [0.84, 1.16, 15.37], [4.94, 0.0, 17.44], [0.0, 3.5, 7.28], [4.12, 2.33, 9.3], [0.0, 3.5, 11.32], [4.12, 2.33, 13.33], [0.0, 3.5, 15.33], [4.31, 2.37, 17.35], [-0.82, 5.83, 7.28], [-1.65, 4.66, 9.3], [-0.82, 5.83, 11.32], [-1.65, 4.67, 13.33], [-0.85, 5.83, 15.36], [3.11, 4.63, 17.35], [3.3, 1.17, 7.28], [2.47, 0.0, 9.3], [3.3, 1.17, 11.32], [2.47, 0.0, 13.35], [3.32, 1.16, 15.36], [2.47, 0.0, 17.44], [2.47, 3.5, 7.28], [1.65, 2.33, 9.3], [2.47, 3.5, 11.32], [1.65, 2.33, 13.33], [2.47, 3.5, 15.33], [1.85, 2.32, 17.37], [1.65, 5.83, 7.28], [0.82, 4.66, 9.3], [1.65, 5.83, 11.32], [0.82, 4.67, 13.33], [1.63, 5.84, 15.37], [0.63, 4.68, 17.36], [4.93, -0.0, 31.05], [2.45, 0.0, 30.19], [-1.25, 5.83, 28.27], [1.22, 5.83, 27.32], [2.46, 0.0, 25.45], [4.94, 0.0, 24.53], [1.22, 1.17, 22.64], [3.69, 1.17, 21.79], [3.62, 1.16, 19.1], [3.7, 3.5, 19.94], [-0.02, 4.66, 31.05], [2.45, 4.66, 30.19], [1.22, 3.5, 28.27], [3.69, 3.5, 27.32], [2.46, 4.66, 25.45], [-0.01, 4.67, 24.53], [1.23, 5.83, 22.64], [-1.23, 5.83, 21.79], [-1.16, 5.84, 19.1], [1.17, 1.16, 19.93], [2.46, 2.33, 31.05], [-0.02, 2.33, 30.19], [3.69, 1.17, 28.27], [1.22, 1.17, 27.32], [-0.01, 2.33, 25.45], [2.46, 2.33, 24.53], [3.7, 3.5, 22.65], [1.23, 3.5, 21.81], [1.22, 3.5, 19.18], [1.28, 5.83, 19.93]], "largest_force_eV_per_A": 0.068}, "notes_on_the_results": {"warnings": ["The joined cell has rearranged, moving an atom of Nb in NbP by 2.0 Å, and another search could end elsewhere.", "Alone, the slab of NbP has rearranged, moving an atom of Nb by 2.0 Å, much as in the joined cell. Its bare levels are that slab's, and the work is measured against it.", "The new slab is one more start, and not a search of the face's reconstructions, and the second joined cell is one more placing. A lower joined cell would have a higher work, and could have another line-up and dipole. The comparison with measurements had each search's own bare slabs and joined cell, so it doesn't test a work that is found this way."]}, "run_times": ["structure search with the learned potential PET-MAD and D3 (66 atoms): 58 s on 16 vCPUs (Intel Xeon).", "r²SCAN+rVV10 relaxation of a slab in our DFT code, 3 runs (30 to 66 atoms): 30 to 349 s each on 16 vCPUs (AMD EPYC, Intel Xeon).", "r²SCAN+rVV10 single point of a slab in our DFT code, 3 runs (30 to 66 atoms): 50 to 697 s each on 16 vCPUs (AMD EPYC, Intel Xeon).", "r²SCAN+rVV10 single point of a slab, with spin, in our DFT code, 2 runs (66 atoms): 203 to 226 s each on 32 vCPUs (AMD EPYC, Intel Xeon).", "r²SCAN+rVV10 single point of a slab, with spin, in our DFT code (36 atoms): 43 s on 16 vCPUs (AMD EPYC).", "r²SCAN+rVV10 single point of a slab in our DFT code, 2 runs (30 atoms): 43 to 115 s each on 8 vCPUs (AMD EPYC, Intel Xeon).", "r²SCAN+rVV10 relaxation of a slab in our DFT code (30 atoms): 40 s on 8 vCPUs (AMD EPYC).", "search of a film's placings with the learned potential PET-MAD and D3 (66 atoms): 41 s on 16 vCPUs (Intel Xeon).", "r²SCAN+rVV10 relaxation of a slab in our DFT code (66 atoms): 382 s on 16 vCPUs (AMD EPYC)."]}